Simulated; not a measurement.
{"formula": "Gd3NbO7", "space_group": "Pnma", "property": "magnetic ground state among collinear orders", "method": {"name": "r²SCAN", "program": "dft", "known_error": "On compounds whose moments are Gd's in our tests, it told rightly whether a magnet has a net moment or is an antiferromagnet in 74 of 88, and gave a net moment to 14 of the 68 antiferromagnets. Its competing phases and elements may have used any of our builds. Put on one zero, their energies agreed within 0.13 meV per atom in nine of ten, but about one magnetic run in fifty ended in another state."}, "notes": ["The moments are spins alone, and a site's is that within a sphere whose radius is about 0.4 of its atom's shortest bond.", "A label such as Gd1 counts that element's sites, in the structure's order.", "In a wide-gap oxide of Ti, V, Nb, Ta, Mo or W, the gap in r²SCAN is typically 0 to 15% below the measured edge of absorption, by our tests."], "caution": "Some of these results are doubtful; see the notes after them.", "values": {"magnetic_order": "antiferromagnetic", "kind_of_order_is_decided_in_this_method": false, "net_moment_μB_per_formula_unit": 0.0, "site_moments_μB": {"Gd1": [6.87, -6.87], "Gd2": [6.85, -6.85]}, "list_of_orders": [{"order": "the ground state's order (spins opposed in all of the Gd1–Gd2 pairs at 3.63 Å, all of the Gd1–Gd1 pairs at 3.80 Å, none of the Gd2–Gd2 pairs at 4.86 Å, all at 4.90 Å and none of the Gd1–Gd1 pairs at 6.19 Å)", "energy_meV_per_magnetic_atom": -2.9}, {"order": "spins opposed in half of the Gd1–Gd2 pairs at 3.63 Å, all of the Gd1–Gd1 pairs at 3.80 Å, all of the Gd2–Gd2 pairs at 4.86 Å, none at 4.90 Å and none of the Gd1–Gd1 pairs at 6.19 Å", "energy_meV_per_magnetic_atom": -2.7}, {"order": "spins opposed in half of the Gd1–Gd2 pairs at 3.63 Å, all of the Gd1–Gd1 pairs at 3.80 Å, all of the Gd2–Gd2 pairs at 4.86 Å, none at 4.90 Å and all of the Gd1–Gd1 pairs at 6.19 Å", "energy_meV_per_magnetic_atom": -2.7}, {"order": "parallel spins", "energy_meV_per_magnetic_atom": 0}]}, "structure": {"cell": {"a": 7.479, "b": 10.679, "c": 7.543}, "sites": [["Gd", "4c", 0.0138, 0.25, 0.2066], ["Gd", "8d", 0.2495, 0.5227, 0.0399], ["Nb", "4c", 0.0037, 0.25, 0.7471], ["O", "4c", 0.2479, 0.25, 0.6652], ["O", "8d", 0.0376, 0.126, 0.9521], ["O", "8d", 0.0431, 0.6121, 0.4087], ["O", "8d", 0.2428, 0.6169, 0.7706]], "relaxed_in": "r²SCAN", "starting_structure": "a calculated one from the Materials Project"}, "ground_state": {"method": "r²SCAN", "program": "dft", "energy_above_hull_meV_per_atom": 6}, "notes_on_the_results": {"notes": ["By their coarse meshes of k-points, the list's energies can be several meV off.", "The crystal lies 6 meV per atom above another structure of this formula, one from the Materials Project in space group C222_1.", "The magnetic order is undecided, since the lowest states are too close to rank with confidence. One of them has a net moment of 7.0 μB per formula unit, and the values are for another. Spins are opposed in all of the Gd1–Gd2 pairs at 3.63 Å and in all of the Gd1–Gd1 pairs at 3.80 Å.", "This is the lowest state found from 59 collinear starts. The list's distances and energies, per Gd, are from rougher runs with fewer k-points, on the structure relaxed from parallel spins. With the full k-points, and relaxed only where that promised a gain, this state lies 2.9 meV per Gd below parallel spins. Relaxing this order promised next to no gain, so its structure is the one to which the parallel start relaxed. The gap depends on the order: in r²SCAN and on the same k-points, another state, with a net moment of 7.0 μB per formula unit, has a gap that is 0.12 eV narrower. The list leaves out further states, from −2.7 up."]}}